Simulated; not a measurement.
{"formula": "Cu2InAlS4", "space_group": "I-42m", "property": "lattice thermal conductivity", "of": {"temperature_K": 600}, "method": {"name": "the phonons' Boltzmann equation with three-phonon, four-phonon and isotope scattering, and wave-like tunnelling between branches, on forces from r²SCAN", "program": "The DFT code, phono3py 4.13 and FourPhonon 1.3, with our own scripts for the force constants", "known_error": "In our test of r²SCAN near 300 K on 7 crystals with such strongly damped phonons, it was typically a factor of 1.4 from the measured value, and mostly too low."}, "notes": ["In and Al are ordered here on sites with like surroundings, over which a real sample may mix them at random. The conductivity is the ordered model's. Scattering by disorder is left out, so the disordered alloy's may be several times lower, above all where it mixes unlike masses.", "The conductivity is a mean over directions, for the perfect lattice as it is at 0 K, whether or not that survives to this temperature.", "The force constants were fitted to the forces in 140 randomly displaced supercells, with Born charges found by perturbation theory with r²SCAN.", "The strongest bonds set the cubic forces' share, which says little of a loosely held atom.", "The carriers' medians are weighted by the heat that each mode carries, and that of the free path needn't be the product of the other two. These medians follow whichever modes still carry the heat, so more scattering can raise them.", "Branches are counted from the lowest at each wavevector.", "The phonons' mesh has 1,210 wavevectors, and a listed mode's share of the heat is that of all its equivalent wavevectors together. The modes nearest Γ also stand for the longer waves that the mesh misses, so their shares, and those of the lowest frequencies, depend on the mesh. The four-phonon rates are sampled at random, so the lifetime and share of a mode that is scattered mostly that way can be far off.", "Tunnelling between branches is in the conductivity, and is left out of the shares of the heat and of the medians.", "The grains' walls are taken to scatter every phonon. The values by axis within one grain have the bulk crystal's tunnelling.", "Wavevectors q are in the reciprocal axes of the conventional cell.", "The remaining notes are on the crystal's structure and ground state.", "r²SCAN puts Cu's and Ag's filled d levels too high, so such a compound's gap is typically 0.6 to 1.1 eV too narrow, and can close."], "caution": "Some of these results are doubtful; see the notes after them.", "values": {"conductivity_W_per_m_K": 3.0, "conductivity_by_axis_W_per_m_K": {"a": 3.1, "b": 3.1, "c": 2.6}, "isotopically_pure_conductivity_W_per_m_K": 3.0, "conductivity_in_100_nm_grains_W_per_m_K": 1.6, "conductivity_by_axis_within_one_100_nm_grain_W_per_m_K": {"a": 1.7, "b": 1.7, "c": 1.4}, "frequency_below_which_heat_is_carried_in_100_nm_grains_cm-1": {"50%": 44, "90%": 81}, "percent_of_heat_by_the_lowest_three_branches_in_100_nm_grains": 87, "lattice_thermal_diffusivity_mm2_per_s": 1.5, "isochoric_heat_capacity_MJ_per_m3_K": 2.04, "heat_carriers": {"median_free_path_nm": 84, "median_speed_km_per_s": 2.7, "median_lifetime_ps": 22, "percent_of_heat_capacity_that_carries_half_the_heat": 0.25}, "frequency_below_which_heat_is_carried_cm-1": {"50%": 31, "90%": 63}, "percent_of_heat_by_frequency_cm-1": {"0 to 20": 27, "20 to 30": 18, "30 to 40": 16, "40 to 50": 17, "50 to 60": 10, "60 to 70": 5, "70 to 80": 2, "80 to 90": 1, "over 90": 4}, "percent_of_heat_by_branch": {"1": 39, "2": 33, "3": 21, "4": 1, "5": 1, "6": 1, "7 to 24": 4}, "modes_that_carry_the_most_heat": [{"branch": 2, "at": "q = (1/11, 0, 0)", "equivalent_wavevectors": 4, "frequency_cm-1": 18, "speed_km_per_s": 3.1, "lifetime_ps": 130, "percent_of_heat": 7.1}, {"branch": 1, "at": "q = (1/11, 0, 0)", "equivalent_wavevectors": 4, "frequency_cm-1": 17, "speed_km_per_s": 3.0, "lifetime_ps": 140, "percent_of_heat": 7.0}, {"branch": 3, "at": "q = (1/11, 0, 0)", "equivalent_wavevectors": 4, "frequency_cm-1": 28, "speed_km_per_s": 5.0, "lifetime_ps": 46, "percent_of_heat": 6.1}, {"branch": 1, "at": "q = (1/11, 0, 1/5)", "equivalent_wavevectors": 8, "frequency_cm-1": 18, "speed_km_per_s": 2.1, "lifetime_ps": 120, "percent_of_heat": 5.1}, {"branch": 3, "at": "q = (1/11, 0, 1/5)", "equivalent_wavevectors": 8, "frequency_cm-1": 44, "speed_km_per_s": 4.8, "lifetime_ps": 18, "percent_of_heat": 4.2}, {"branch": 3, "at": "q = (0, 0, 1/5)", "equivalent_wavevectors": 2, "frequency_cm-1": 31, "speed_km_per_s": 4.8, "lifetime_ps": 47, "percent_of_heat": 3.4}, {"branch": 2, "at": "q = (1/11, 0, 1/5)", "equivalent_wavevectors": 8, "frequency_cm-1": 27, "speed_km_per_s": 3.1, "lifetime_ps": 33, "percent_of_heat": 3.2}, {"branch": 2, "at": "q = (0, 0, 1/5)", "equivalent_wavevectors": 2, "frequency_cm-1": 17, "speed_km_per_s": 2.8, "lifetime_ps": 120, "percent_of_heat": 2.8}], "heat_capacity_weighted_anharmonic_linewidth_percent_of_frequency": 6.7, "cubic_forces_at_classical_thermal_displacements_percent_of_harmonic": 29, "four_phonon_percent_of_heat_carrying_phonons_scattering": 26, "tunnelling_percent_of_conductivity": 6}, "structure": {"cell": {"a": 5.416, "c": 10.739}, "sites": [["Cu", "4d", 0, 0.5, 0.25], ["In", "2a", 0, 0, 0], ["Al", "2b", 0, 0, 0.5], ["S", "8i", 0.2325, 0.2325, 0.3689]], "relaxed_in": "r²SCAN", "starting_structure": "a calculated one from the Alexandria database"}, "ground_state": {"method": "r²SCAN", "program": "dft", "energy_above_hull_meV_per_atom": 4, "magnetic_order": "none"}, "notes_on_the_results": {"notes": ["The conductivity would be 35% higher without four-phonon scattering, and unchanged in the relaxation-time approximation.", "Our own correction for the longest sound waves, which phono3py's mesh samples poorly, gives 19% of the conductivity.", "Tunnelling isn't calculated again for the mean values without four-phonon scattering, with one isotope of each element and in grains, but is held at 0.18 W/(m K).", "By the fitted force constants, the lowest optical mode at Γ is 74 cm⁻¹, moving the atoms mostly perpendicular to c, with 43% of its kinetic energy on Cu, 40% on In and 15% on S; and the lowest mode of the waves that double the cell, at q = (1/2, 1/2, 0), is 58 cm⁻¹, moving the atoms mostly perpendicular to c, with 78% of its kinetic energy on Cu and 22% on S.", "At 600 K its phonons are strongly damped. Heat then also shifts their frequencies, which is left out, and can change the value by a third or more.", "A separate calculation of its harmonic spectrum, by frozen waves, found no imaginary mode at its own wavevectors."]}, "run_times": {"this_property": ["Drawing of randomly displaced supercells: 1 s on 4 vCPUs (AMD EPYC).", "r²SCAN single point, 70 runs: from 7 s (40 atoms, 9 k-points) to 18 s (32 atoms, 18 k-points) on 16 vCPUs (AMD EPYC), summing to 12 min.", "r²SCAN single point, 74 runs: from 11 s (24 atoms, 9 k-points) to 28 s (32 atoms, 12 k-points) on 4 vCPUs (AMD EPYC), summing to 25 min.", "r²SCAN DFPT permittivity and Born charges with their ground state (8 atoms, 147 k-points, 9×9×9 k-mesh for the density and further k-points of its own for the field's response): 41 s on 16 vCPUs (AMD EPYC).", "phono3py and FourPhonon, phonon Boltzmann transport with three-phonon scattering and randomly sampled four-phonon processes, after a fit of force constants to given forces (8 atoms, 1,210 three-phonon q-points): 2.5 min on 16 vCPUs (AMD EPYC).", "Together these used 5.8 vCPU-hours."]}}